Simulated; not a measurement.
{"formula": "Na4Pd(PO4)2", "space_group": "C2/m", "property": "orbital make-up of the electronic states", "method": {"name": "r²SCAN, with Löwdin's projections of the states", "program": "our DFT code", "known_error": "In our tests on 61 crystals, our DFT code and VASP agreed within 0.05 eV on a centre and 1 point on a share nine times in ten, but another choice of orbitals often changes a share by 10 to 60% of itself, and typically moves a centre by 0.1 eV, or by 0.3 for an early metal's d and 0.7 for a metal's p."}, "notes": ["Our DFT code projects the states on free atoms' orbitals, made orthogonal by Löwdin's method, and our own script averages over energy, so counts and shares are approximate.", "A shell's centre is the mean energy of the middle 80% of its filled states, over all its element's atoms, and its marks are the means around their 10% and 90% points. Its count includes its share of the bonds, so a formally empty shell has one too.", "What a shell has below the lowest energy that is counted, as in the 2s bands of N, O and F, is left out, so its count can be short.", "Energies are from the valence-band top, and states are counted down to −12 eV. A shell may have gaps between its marks, so its centre is a mean and needn't be a level. Weight in a distant band can pull a mark far out, and the centre too.", "The shares of the highest filled and the lowest empty state are means over any states that are degenerate with them. Those within 0.3 eV can differ, since a flatter band nearby can outweigh that state.", "The rest of the states lies in shells that aren't named, such as most elements' outer s, or in no orbital, as between the atoms. Most metals' empty p shells aren't projected on, so their neighbours' counts and shares take in part of that weight.", "The remaining notes are on the crystal's structure and ground state.", "In our tests on compounds of Rh, Ir, Pd, Pt or Au with oxygen or a halogen, the gap in r²SCAN was typically 30 to 50% narrower than HSE06's, which may itself be too wide."], "structure": {"cell": {"a": 8.701, "b": 7.01, "c": 6.359, "beta": 93.89}, "sites": [["Na", "4g", 0, 0.2492, 0], ["Na", "4i", 0.3428, 0, 0.3577], ["Pd", "2c", 0, 0, 0.5], ["P", "4i", 0.2292, 0, 0.8015], ["O", "4i", 0.1994, 0, 0.0338], ["O", "4i", 0.3993, 0, 0.7613], ["O", "8j", 0.1411, 0.1714, 0.6859]], "relaxed_in": "r²SCAN", "starting_structure": "a calculated one from the Open Quantum Materials Database"}, "values": {"filled_shells": {"Pd 4d": {"electrons_per_atom": 8.6, "centre_eV": -1.32, "lower_mark_eV": -5.1, "upper_mark_eV": -0.1}, "P 3p": {"electrons_per_atom": 1.1, "centre_eV": -5.54, "lower_mark_eV": -6.4, "upper_mark_eV": -3.1}, "O 2p": {"electrons_per_atom": 5.1, "centre_eV": -3.38, "lower_mark_eV": -6.4, "upper_mark_eV": -1.2}}, "shares_within_0.3_eV_of_the_valence_band_top_percent": {"Pd 4d": 58, "O 2p": 41, "the rest": 1}, "shares_within_0.3_eV_of_the_conduction_band_bottom_percent": {"Pd 4d": 51, "O 2p": 40, "P 3p": 2, "the rest": 7}, "shares_of_the_highest_filled_state_percent": {"Pd 4d": 55, "O 2p": 43, "P 3p": 1, "the rest": 1}, "shares_of_the_lowest_empty_state_percent": {"Pd 4d": 52, "O 2p": 38, "P 3p": 2, "the rest": 7}}, "ground_state": {"method": "r²SCAN", "program": "our DFT code", "energy_above_hull_meV_per_atom": 30, "magnetic_order": "none"}, "notes_on_the_results": {"notes": ["The remaining notes are on the crystal's structure and ground state.", "The crystal's relaxation began in space group P-1 with 15 atoms in the primitive cell, and ended within 0.03 Å of the higher symmetry of space group C2/m."]}, "run_times": {"this_property": ["Our DFT code, r²SCAN single point with density of states (15 atoms, 100 k-points, 900-point k-mesh for the density of states): 19 s on 16 vCPUs (AMD EPYC)."]}}